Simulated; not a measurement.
{"formula": "BiI3", "space_group": "R-3", "property": "an insulator's quasiparticle gap, as photoemission measures it", "method": {"name": "G₀W₀, starting from the crystal as relaxed in r²SCAN+rVV10", "program": "dft", "settings": {"start": "r²SCAN"}, "as_run": ["G₀W₀ from r²SCAN, by the DFT code, on the structure that r²SCAN+rVV10 relaxed in the DFT code, with the screening's full dependence on frequency and without spin–orbit coupling or phonons."], "by_quantity": ["band gap, least direct gap: G₀W₀ from r²SCAN"], "in_general": "One step of many-body perturbation theory corrects a starting functional's band edges for screened exchange and correlation. Excitons, phonons and spin–orbit coupling, which usually lower absorption edges, are left out. Started from r²SCAN it averaged 0.1 eV above 24 simple solids' measured gaps, and started from HSE06 0.3, scattering by 0.2. From r²SCAN, shallow filled d levels left gaps too narrow, by 1.4 eV in CuCl and 0.5 in ZnO, probably partly because our basis is incomplete. The DFT code calculates the quasiparticle levels. Our own scripts extrapolate them in plane waves and k-points, interpolate the corrections onto the crystal's denser bands, and for heavy atoms may estimate spin–orbit coupling from its effect in r²SCAN."}, "notes": ["G₀W₀ from r²SCAN, by the DFT code, on the structure that r²SCAN+rVV10 relaxed in the DFT code, with the screening's full dependence on frequency and without spin–orbit coupling or phonons."], "caution": "Some of these results are doubtful; see the notes after them.", "structure": {"cell": {"a": 7.55, "c": 20.871}, "sites": [["Bi", "6c", 0, 0, 0.1666], ["I", "18f", 0.0033, 0.3353, 0.9198]], "relaxed_in": "r²SCAN+rVV10", "starting_structure": "a measured one from the Crystallography Open Database"}, "values": {"band_gap_by_G₀W₀_from_r²SCAN_in_eV": 3.56, "least_direct_gap_by_G₀W₀_from_r²SCAN_in_eV": 3.57, "excess_of_the_least_direct_gap_over_the_band_gap_by_G₀W₀_from_r²SCAN_in_eV": 0}, "notes_on_the_results": {"notes": ["Band gap by G₀W₀: 3.56 eV, direct, at a point near k = (0, 0, 1). Other k-points, in another valley or along a flat band, lie so near an edge in energy that whether the gap is direct is too close to tell. Taken at face value, the conduction band is 0.08 eV higher at Γ than at a point near k = (0, 0, 1). Here k is in the reciprocal axes of the conventional cell.", "In r²SCAN without rVV10, G₀W₀'s two edge states lie 2.76 eV apart. With bare exact exchange in place of r²SCAN's exchange and correlation they would lie 8.2 eV apart, so screening takes back 4.7 eV. The quasiparticles' weights Z are 0.76 at the top and 0.79 at the bottom.", "Convergence: 16 k-points, with the screening and the empty bands cut off at 100 eV, give an unconverged 3.50 eV. Extrapolating the mesh, from 8 and 16 points, changes that by 0.00 eV. Extrapolating the basis, by runs with harder PAW files and cutoffs of up to 260 eV on a coarser mesh, and by a remainder that is fitted to higher cutoffs in small cells, changes it by +0.07 eV. An edge lies between the mesh's points, where the correction is interpolated. The numerical error is about ±0.06 eV, mostly from the basis.", "Spin–orbit coupling narrows r²SCAN's gap by 1.23 eV, and with its effect on each edge G₀W₀ would give about 2.34 eV."], "on_the_method": {"caveats": ["An edge lies between the mesh's points, where the correction is interpolated. The numerical error is about ±0.06 eV, mostly from the basis."], "uncertainty_of_the_calculation": {"band gap": "0.06 eV"}}}, "run_times": {"this_calculation": ["G₀W₀@r²SCAN quasiparticle energies with their ground state, 4 runs (8 atoms): from 7 s (1 k-point, 846 bands, 100 eV screening cutoff) to 23 s (2×2×2 k-mesh, 846 bands, 100 eV screening cutoff) on 4 vCPUs (AMD EPYC), summing to 61 s.", "G₀W₀@r²SCAN quasiparticle energies with their ground state, 2 runs (8 atoms): 10 s (16 k-points, 846 bands, 100 eV screening cutoff) and 40 s (1 k-point, 3,343 bands, 260 eV screening cutoff) on 16 vCPUs.", "r²SCAN+rVV10 single point with band energies, 2 runs (8 atoms, 3×3×3 k-mesh): 5 s (bands at 4 k-points) and 6 s (bands at 2 k-points) on 4 vCPUs (AMD EPYC).", "r²SCAN single point, 2 runs (8 atoms): 5 s (3×3×3 k-mesh) and 10 s (5×5×5 k-mesh) on 4 vCPUs (AMD EPYC).", "r²SCAN single point with band energies, 4 runs (8 atoms, 3×3×3 k-mesh): from 5 s (bands at 4 k-points) to 12 s (bands at 52 k-points) on 4 vCPUs (AMD EPYC), summing to 37 s.", "r²SCAN+SOC single point with band energies (8 atoms, 3×3×3 k-mesh, with a search for the band edges over many further k-points): 12 s on 16 vCPUs (AMD EPYC).", "Together these used 25 vCPU-minutes."]}}